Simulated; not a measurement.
{"material": "amorphous SiO₂/largely crystalline HfO₂ with an oxide layer of 50% Li and 50% Sr", "family": "dipole layers between amorphous silica and largely crystalline hafnia", "design": {"dopant": "Sr", "codopant": "Li", "share": 50}, "added_cations_1e14_per_cm2": {"Li": 3.63, "Sr": 3.63}, "method": "Learned potentials made this structure. NEP89 quenched the two films, and PET-MAD relaxed them, and then, with every mass set to 25 u, melted the middle of the stack at 5000 K, held it at 3200 K for 4.5 ps, cooled it to 1400 K in 9 ps and then to 100 K, and relaxed it. r²SCAN at 500 eV (PAW, Γ point, dipole correction) then relaxed it for up to 12 steps, towards 0.12 eV/Å. Atoms tagged 0 stayed where the potentials put them, and those tagged 2 moved as one body. The undoped stacks' and crystalline oxides' values were calculated beforehand in the DFT code, with the same PAW files. A threshold shift is the vacuum step of a blank, which is the same stack with a layer of HfO₂, less this stack's.", "check_against_measurements": "This method missed its check: for six elements, differences between mean shifts were 0.32 V off, where 0.25 was allowed and predicting no change gives 0.44. That supports a large change's direction, and not its size. The other quantities are unchecked. No measured shift was compared for Li. Measured with Sr alone, in other stacks: the most negative of five caps of unknown dose (Kirsch et al., Applied Physics Letters, 2008), whose shifts were 0.25 to 0.6 V in size (Sivasubramani et al., VLSI Symposium 2007).", "limits": "There is no silicon channel, gate metal or fixed charge, and the layer was put at the interface by hand. The potentials have no explicit long-range electrostatics. PET-MAD's energies favour large dipoles more than r²SCAN's do, so it probably exaggerates differences between layers. The slab's free faces can set its gap. The melt's height is fixed by an assumed volume for each oxide, which the added thickness mostly repeats.", "note": "This is one small glass. Its step scatters from glass to glass by 0.6 to 1.2 V, depending on the layer, so only the mean of many is a prediction. A state's shares are as the DFT code divides it among the atoms, and another division would give other shares.", "zero_of_the_shifts": "The blank only adds HfO₂ to HfO₂, which should shift nothing, yet its vacuum step lies 0.26 ± 0.05 V from that of the stack with no layer, for an unknown cause. So the zero of these shifts is unsure by about that much, and those from the blank were mostly more negative than the measured ones.", "threshold_shift_of_all_cells_V": {"mean": -0.884, "standard_error": 0.082, "cells": 128, "mean_from_the_stack_with_no_layer": -0.619}, "r2SCAN": {"vacuum_step_hafnia_less_silica_eV": -0.273, "slab_gap_eV": 4.162, "highest_filled_state_shares": {"O": 0.94, "Si": 0.01, "Hf": 0.03, "Li": 0.0, "Sr": 0.02}, "lowest_empty_state_shares": {"O": 0.67, "Si": 0.23, "Hf": 0.02, "Li": 0.05, "Sr": 0.03}, "threshold_shift_V": -1.65, "largest_force_left_eV_per_angstrom": 0.095, "dopants": {"Li": {"effective_coordination_number": 2.66, "oxygen_bond_angstrom": 1.925, "share_of_its_oxygens_on_Si": 0.5, "share_of_its_oxygens_on_Hf": 0.5}, "Sr": {"effective_coordination_number": 5.23, "oxygen_bond_angstrom": 2.545, "share_of_its_oxygens_on_Si": 0.65, "share_of_its_oxygens_on_Hf": 0.53}}, "Si_O_Si_bridges": 42, "oxygens_on_one_Si": 12, "O_O_bonds": 0}, "structure_from_the_learned_potentials": {"cell_angstrom": [10.5, 10.5, 28.0], "elements": "O O O O O Si O Si O O O O Si O Si O Si O Si O O O O Si O Si Si Si O Si O O O Si O Si Si O Si Si O O Si O O Si O Si O O O O O O O Si Si O O O O Si O O O O O O Si O O Si O O O O Hf O Hf Hf Hf Hf O O O O O O O Hf O O O O O O Hf O Hf Hf O O O O O O Hf O O O O Hf O Hf O O O Hf O Hf O O O O Hf O O O O O Hf Hf Hf O O Hf Hf O O Hf O Hf Hf Hf O Li Sr Li O Sr O Li Sr Li O O Sr O", "tags": "11101000101010011001111111101001000111111101001000110011101000000100001011211122222121222121112122121111212211212121222222112212221211111211211211111111111111", "positions_angstrom": [[4.087, 1.895, 9.96], [2.665, 7.674, 9.732], [5.8, 7.605, 10.825], [7.817, 4.798, 7.845], [0.691, 2.849, 9.697], [1.522, 1.25, 6.095], [5.402, 3.393, 7.588], [4.64, 0.647, 6.226], [7.869, 0.28, 14.181], [2.52, 8.545, 5.275], [4.405, 4.419, 9.64], [1.077, 5.396, 6.575], [4.351, 0.476, 9.247], [9.558, 6.74, 7.807], [8.636, 4.002, 6.689], [9.073, 1.46, 9.232], [2.777, 7.476, 11.364], [3.071, 0.876, 5.981], [10.462, 2.067, 8.448], [4.92, 10.404, 14.79], [9.1, 7.451, 14.969], [7.756, 6.506, 9.928], [4.418, 3.442, 11.872], [6.938, 6.582, 11.328], [8.395, 5.081, 14.246], [7.852, 6.586, 14.266], [4.372, 1.126, 15.613], [1.106, 8.886, 5.992], [7.813, 7.018, 12.608], [4.436, 5.568, 5.593], [0.708, 10.421, 5.532], [0.867, 4.343, 11.802], [4.964, 9.688, 5.592], [10.241, 6.297, 6.387], [1.336, 2.779, 5.489], [7.864, 10.229, 12.686], [4.646, 4.986, 12.45], [6.633, 2.742, 10.128], [5.079, 3.108, 10.404], [8.116, 2.033, 10.48], [3.799, 8.744, 11.857], [9.796, 5.076, 9.653], [2.011, 4.146, 6.121], [7.708, 0.959, 11.583], [1.316, 8.785, 7.619], [4.153, 4.334, 8.073], [9.002, 3.175, 11.228], [5.995, 3.208, 6.064], [0.04, 7.7, 5.609], [4.352, 5.691, 7.214], [1.343, 7.513, 12.012], [9.236, 9.476, 12.411], [7.597, 3.036, 5.958], [9.241, 5.176, 5.72], [2.918, 10.239, 9.156], [10.348, 3.943, 10.665], [5.341, 9.046, 11.334], [9.753, 3.099, 7.43], [6.369, 9.468, 12.487], [5.626, 4.54, 5.199], [3.855, 8.33, 7.514], [4.02, 8.399, 5.884], [4.667, 7.1, 5.148], [5.421, 1.825, 5.46], [1.115, 1.322, 7.64], [5.366, 10.117, 10.139], [2.792, 3.655, 7.475], [5.012, 0.698, 7.81], [2.661, 8.774, 8.536], [3.067, 4.83, 5.079], [6.129, 5.247, 11.792], [8.626, 5.834, 8.775], [5.712, 8.502, 18.733], [5.767, 3.308, 19.071], [2.326, 2.107, 22.919], [2.303, 5.379, 15.658], [3.958, 9.62, 18.703], [4.082, 7.87, 16.718], [7.575, 8.504, 22.492], [2.324, 5.918, 21.397], [0.575, 8.505, 22.495], [0.576, 3.254, 22.494], [7.576, 7.031, 21.104], [9.308, 0.448, 19.238], [0.574, 9.756, 20.91], [3.152, 2.08, 15.156], [0.576, 1.783, 21.105], [5.826, 7.359, 22.918], [0.576, 4.506, 20.912], [5.908, 7.077, 17.17], [9.323, 9.798, 22.866], [4.307, 0.585, 17.224], [2.407, 5.585, 19.22], [0.328, 6.008, 17.185], [9.324, 2.107, 22.918], [9.635, 1.905, 15.487], [4.076, 8.504, 22.496], [7.574, 1.782, 21.104], [6.11, 1.818, 17.799], [5.824, 5.918, 21.396], [4.862, 5.213, 16.958], [5.548, 2.337, 15.874], [5.832, 5.883, 19.216], [9.282, 5.465, 19.312], [2.325, 7.358, 22.921], [0.325, 8.522, 16.869], [5.824, 0.669, 21.394], [9.325, 7.357, 22.92], [5.866, 0.466, 19.295], [2.31, 8.457, 18.485], [4.073, 4.504, 20.913], [0.578, 9.637, 18.685], [7.574, 9.755, 20.908], [2.037, 7.289, 16.626], [4.073, 9.754, 20.911], [3.235, 3.299, 17.647], [2.322, 9.799, 22.869], [2.324, 0.669, 21.395], [0.575, 7.032, 21.105], [9.325, 0.669, 21.393], [5.825, 2.108, 22.919], [5.824, 4.55, 22.871], [9.254, 8.392, 18.842], [0.336, 3.011, 18.156], [7.575, 3.254, 22.495], [4.075, 1.782, 21.106], [0.61, 0.472, 17.24], [4.075, 7.03, 21.108], [7.573, 4.505, 20.911], [2.322, 4.549, 22.871], [7.456, 4.628, 18.799], [9.325, 5.918, 21.396], [7.563, 9.584, 18.748], [7.586, 0.525, 17.258], [7.86, 3.044, 17.652], [3.697, 4.029, 15.717], [4.169, 4.568, 18.794], [9.324, 4.547, 22.868], [2.353, 0.386, 19.298], [9.514, 1.712, 17.372], [5.825, 9.8, 22.868], [0.595, 4.795, 18.745], [9.203, 7.3, 17.079], [4.075, 3.253, 22.496], [1.904, 7.994, 14.856], [6.9, 9.999, 15.549], [4.295, 8.204, 14.302], [2.328, 3.27, 11.176], [7.664, 5.898, 17.272], [0.577, 5.878, 13.822], [4.575, 4.838, 14.022], [10.251, 8.302, 11.602], [10.359, 9.946, 14.8], [2.024, 1.769, 17.868], [3.588, 6.12, 11.904], [6.427, 7.003, 14.985], [7.754, 2.796, 14.433], [7.464, 8.486, 16.954]]}, "structure_after_r2SCAN": {"cell_angstrom": [10.5, 10.5, 28.0], "elements": "O O O O O Si O Si O O O O Si O Si O Si O Si O O O O Si O Si Si Si O Si O O O Si O Si Si O Si Si O O Si O O Si O Si O O O O O O O Si Si O O O O Si O O O O O O Si O O Si O O O O Hf O Hf Hf Hf Hf O O O O O O O Hf O O O O O O Hf O Hf Hf O O O O O O Hf O O O O Hf O Hf O O O Hf O Hf O O O O Hf O O O O O Hf Hf Hf O O Hf Hf O O Hf O Hf Hf Hf O Li Sr Li O Sr O Li Sr Li O O Sr O", "tags": "11101000101010011001111111101001000111111101001000110011101000000100001011211122222121222121112122121111212211212121222222112212221211111211211211111111111111", "positions_angstrom": [[4.126, 1.898, 10.003], [2.624, 7.699, 9.744], [5.869, 7.674, 10.795], [7.817, 4.798, 7.845], [0.672, 2.847, 9.698], [1.522, 1.25, 6.095], [5.402, 3.393, 7.588], [4.64, 0.647, 6.226], [7.877, 0.568, 14.066], [2.52, 8.545, 5.275], [4.403, 4.423, 9.632], [1.077, 5.396, 6.575], [4.351, 0.494, 9.252], [9.558, 6.74, 7.807], [8.636, 4.002, 6.689], [9.064, 1.46, 9.186], [2.795, 7.49, 11.377], [3.071, 0.876, 5.981], [10.462, 2.067, 8.448], [4.973, 11.144, 14.644], [9.148, 7.715, 14.983], [7.829, 6.612, 9.902], [4.534, 3.536, 11.899], [7.04, 6.702, 11.315], [8.302, 5.377, 14.299], [7.856, 6.92, 14.304], [4.383, 1.799, 15.534], [1.106, 8.886, 5.992], [7.873, 7.205, 12.589], [4.436, 5.568, 5.593], [0.708, 10.421, 5.532], [0.78, 4.375, 11.86], [4.964, 9.688, 5.592], [10.241, 6.297, 6.387], [1.336, 2.779, 5.489], [7.848, 10.356, 12.646], [4.778, 5.124, 12.378], [6.65, 2.823, 10.082], [5.094, 3.134, 10.405], [8.099, 2.044, 10.413], [3.834, 8.755, 11.827], [9.758, 5.033, 9.656], [2.011, 4.146, 6.121], [7.611, 0.927, 11.418], [1.316, 8.785, 7.619], [4.153, 4.334, 8.073], [9.001, 3.124, 11.234], [5.995, 3.208, 6.064], [0.04, 7.7, 5.609], [4.352, 5.691, 7.214], [1.393, 7.528, 12.094], [9.238, 9.626, 12.409], [7.597, 3.036, 5.958], [9.241, 5.176, 5.72], [2.924, 10.248, 9.142], [10.339, 3.918, 10.675], [5.374, 9.085, 11.317], [9.753, 3.099, 7.43], [6.334, 9.564, 12.516], [5.626, 4.54, 5.199], [3.855, 8.33, 7.514], [4.02, 8.399, 5.884], [4.667, 7.1, 5.148], [5.421, 1.825, 5.46], [1.115, 1.322, 7.64], [5.381, 10.123, 10.105], [2.792, 3.655, 7.475], [5.012, 0.698, 7.81], [2.661, 8.774, 8.536], [3.067, 4.83, 5.079], [6.256, 5.334, 11.713], [8.626, 5.834, 8.775], [5.756, 9.134, 18.62], [5.75, 3.923, 18.913], [2.378, 2.746, 22.804], [2.423, 6.12, 15.342], [3.996, 10.252, 18.604], [4.148, 8.471, 16.622], [7.627, 9.143, 22.377], [2.376, 6.557, 21.282], [0.627, 9.144, 22.38], [0.627, 3.893, 22.379], [7.627, 7.67, 20.989], [9.345, 1.05, 19.108], [0.626, 10.395, 20.795], [3.143, 2.736, 15.087], [0.628, 2.422, 20.989], [5.878, 7.998, 22.803], [0.628, 5.145, 20.796], [5.95, 7.657, 17.1], [9.375, 10.437, 22.75], [4.321, 1.213, 17.118], [2.451, 6.259, 19.145], [0.482, 6.513, 17.02], [9.376, 2.746, 22.803], [9.573, 2.453, 15.329], [4.128, 9.143, 22.38], [7.626, 2.42, 20.989], [6.181, 2.402, 17.706], [5.876, 6.557, 21.281], [4.854, 5.829, 16.864], [5.547, 2.993, 15.839], [5.877, 6.498, 19.102], [9.362, 6.138, 19.096], [2.376, 7.996, 22.805], [0.297, 9.035, 16.836], [5.876, 1.308, 21.278], [9.377, 7.996, 22.804], [5.916, 1.08, 19.189], [2.358, 9.091, 18.345], [4.125, 5.143, 20.798], [0.608, 10.231, 18.589], [7.626, 10.394, 20.793], [2.081, 7.969, 16.471], [4.125, 10.393, 20.796], [3.048, 4.07, 17.557], [2.374, 10.438, 22.753], [2.376, 1.308, 21.28], [0.627, 7.671, 20.99], [9.377, 1.308, 21.278], [5.877, 2.747, 22.804], [5.876, 5.189, 22.755], [9.305, 8.963, 18.843], [0.32, 3.582, 18.036], [7.627, 3.892, 22.38], [4.127, 2.421, 20.99], [0.632, 1.024, 17.101], [4.126, 7.67, 20.993], [7.624, 5.144, 20.796], [2.374, 5.188, 22.756], [7.489, 5.195, 18.707], [9.377, 6.557, 21.28], [7.628, 10.16, 18.652], [7.616, 1.068, 17.112], [7.927, 3.557, 17.691], [3.704, 4.686, 15.641], [4.178, 5.206, 18.695], [9.376, 5.186, 22.752], [2.393, 1.017, 19.178], [9.541, 2.273, 17.222], [5.877, 10.438, 22.752], [0.699, 5.348, 18.619], [9.271, 7.722, 17.171], [4.127, 3.892, 22.38], [2.002, 8.924, 14.839], [6.982, 10.514, 15.552], [4.369, 8.922, 14.271], [2.423, 3.563, 11.628], [7.655, 6.393, 17.152], [0.365, 5.966, 13.897], [4.772, 5.115, 13.947], [10.348, 8.464, 11.7], [10.363, 10.367, 14.758], [2.005, 2.387, 17.749], [3.628, 6.105, 11.75], [6.45, 7.492, 14.932], [7.635, 3.109, 14.201], [7.586, 8.985, 16.911]]}, "run_times": ["melt and quench of 2 cells with the learned potential PET-MAD, 64 runs (158 atoms): 2,682 to 5,552 s each on 4 vCPUs (AMD EPYC, Intel Xeon).", "r²SCAN relaxation, 128 runs (158 atoms): 75 to 1,528 s each on 16 vCPUs (AMD EPYC, Intel Xeon).", "HSE06 single point, 4 runs (158 atoms): 374 to 922 s each on 16 vCPUs (AMD EPYC, Intel Xeon)."]}